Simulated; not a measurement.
{"title": "Diffusion of La through Ru₂Al₃, by Ru vacancies", "series": ["Guests in Ru₂Al₃, on the Ru site", "La in intermetallic compounds, on a host atom's site"], "method": "Plane-wave PAW DFT in our DFT code, in a neutral periodic cell of the ideal crystal, of fixed size, at 0 K, with no zero-point energy or spin–orbit coupling. The learned potential PET-MAD-S 1.6 proposed starting structures, and gives none of the values. r²SCAN relaxed them with quicker settings: a 2×2×2 k-mesh, a smearing of 0.2 eV, coarser grids, larger cores for a host's late metals, and plane waves that fade out around 390 eV. r²SCAN's energies are single points at those structures, on a 5×5×5 mesh (interpolated from a coarser one) with that cutoff at 450 eV and a search for lower electronic and magnetic states, and are extrapolated from a smearing of 0.1 eV to none. PBEsol, RPBE and optB86b-vdW gave single points on the coarse mesh, with spin only where r²SCAN has moments and with those structures stretched to each one's own lattice, and take r²SCAN's correction for the mesh.", "search": "The potential found 14 forms and tried 88 paths between them. r²SCAN then made 15 relaxations, screened the saddles that could matter by single points, and made 15 climbing-image elastic bands, from bent starts. No saddle's vibrations were calculated. The search allows one vacancy, within 5.5 Å of the guest, and at most one host atom on a wrong site, so it leaves out clusters of vacancies. This is diffusion through the perfect lattice, while in a real film grain boundaries are often much faster.", "definitions": "The migration barrier is the highest saddle of the lowest path found on which the guest can travel without end, over the defect's lowest form. The pair has to travel as a whole, so the vacancy must also get round the guest, or leave it and come back. A binding energy is positive where the two attract. The activation energies are the highest saddle over the lone guest on its site, with and without the cost of making the vacancy, and hold at low temperature while few guests are paired. But where a vacancy costs less than the binding energy, most guests on these sites are paired in equilibrium, so the one with equilibrium vacancies counts from the pair, and equals the migration barrier. Clusters aren't allowed for. A guest that prefers another sort of site has to pay that difference too. A removed host atom goes to a reservoir at either of two limits. Each is where the host meets that pure element (hexagonal close-packed Ru; face-centred cubic Al) or, if that comes first, where the other element's vacancies cost nothing. Each method has its own limits, which are named as in r²SCAN. These are outer bounds, which ignore antisites, the host's other compounds and any that the guest would form. A relaxation volume is by how much the defect would swell the crystal at a fixed shape (which the bulk modulus also assumes), and directions are on the conventional cell's three axes.", "known_errors": "Against measurements, the main method's activation energies with equilibrium vacancies, taken at a pure element's chemical potential or midway between the two and not at these records' narrower limits, were 51% off on average (2.25 eV, and at worst 101% too high, for Mo in MoSi₂) for 10 cases in TiC, ZrC, NbC, NiAl, MoSi₂, TiSi₂, CoSi₂ and TiN, and 9 were too high. That misses our mark for the values. The other functionals erred alike. The cell's size and the search's limits explain a part. The rest, which wasn't tested, is probably that real samples are off stoichiometry, and diffuse by clusters of defects or along boundaries. So diffusion in a real film may be many decades faster. The barrier wasn't checked apart from the other terms. In tests, a final mesh 1.6 times as dense moved 9 barriers by 0.01 eV on average (0.4% of their size, and 0.03 eV at most), and 21 vacancies' formation energies by 0.03 eV on average (1.4% of their size, and 0.13 eV at most). Cells of twice the size moved 14 barriers by 0.09 eV on average (3.0% of their size, and 0.39 eV at most), and 12 vacancies' formation energies by 0.07 eV on average (2.3% of their size, and 0.29 eV at most). VASP in our DFT code's place moved 7 barriers by 0.01 eV on average (0.3% of their size, and 0.02 eV at most), and 4 vacancies' formation energies by 0.01 eV on average (0.3% of their size, and 0.02 eV at most). The search can miss a lower path or form. Of 53 routes that a test searched again, twice as hard and with other potentials, 4 ended with a saddle or a resting form over 0.1 eV lower, and 2 with one that much higher, by up to 23% of the barrier. Binding energies are less sure in proportion. The denser mesh moved 7 of them by 0.03 eV on average (9% of their size, and 0.06 eV at most), and the larger cells moved 10 by 0.04 eV (10%, and 0.14 eV at most).", "host": {"name": "Ru₂Al₃", "structure": "Os₂Al₃ type", "space_group": "I4/mmm (139)", "r²SCAN lattice constants, Å": [3.077, 3.077, 14.287], "r²SCAN bulk modulus, GPa": 194, "supercell": "125 sites, at least 13.01 Å from their images", "formation energy, eV per atom": {"r²SCAN": -0.77, "PBEsol": -0.67, "RPBE": -0.67, "optB86b-vdW": -0.67}, "r²SCAN mean Bader charges, e": {"Ru": -2.96, "Al": 1.98}, "r²SCAN chemical potentials, in eV from the pure elements'": {"Ru-rich": {"Ru": 0.0, "Al": -1.28}, "Al-rich": {"Ru": -1.91, "Al": 0.0}}}, "values": {"migration barrier, eV": {"r²SCAN": 4.13, "PBEsol": 3.96, "RPBE": 3.76, "optB86b-vdW": 3.86}, "vacancy's formation energy, eV": {"against pure Ru": {"r²SCAN": 2.63, "PBEsol": 2.42, "RPBE": 2.33, "optB86b-vdW": 2.38}, "Ru-rich": {"r²SCAN": 2.63, "PBEsol": 2.42, "RPBE": 2.33, "optB86b-vdW": 2.38}, "Al-rich": {"r²SCAN": 0.71, "PBEsol": 0.74, "RPBE": 0.64, "optB86b-vdW": 0.71}}, "activation energy with equilibrium vacancies, eV": {"Ru-rich": {"r²SCAN": 5.0, "PBEsol": 4.8, "RPBE": 4.47, "optB86b-vdW": 4.6}, "Al-rich": {"r²SCAN": 4.13, "PBEsol": 3.96, "RPBE": 3.76, "optB86b-vdW": 3.86}}, "binding energy of the lowest pair, eV": {"r²SCAN": 1.76, "PBEsol": 1.58, "RPBE": 1.62, "optB86b-vdW": 1.65}, "activation energy at a fixed concentration of vacancies, eV": {"r²SCAN": 2.37, "PBEsol": 2.38, "RPBE": 2.14, "optB86b-vdW": 2.22}, "r²SCAN binding energy of a pair 4.31 Å apart, partly with the quicker settings, eV": -0.14, "the path's highest hop that moves the guest": {"in which": "an atom of Ru moves 3.09 Å and the guest moves 1.2 Å", "its top over the lowest pair, eV": {"r²SCAN": 4.13, "PBEsol": 3.96, "RPBE": 3.76, "optB86b-vdW": 3.86}}, "directions": "That barrier is for travel within the (0 0 1) plane or any equivalent. A vacancy that goes further than 5.5 Å from the guest wasn't tried, and might open more directions at that barrier.", "migration barrier in all three dimensions (an upper bound), eV": {"r²SCAN": 8.35, "PBEsol": 8.19, "RPBE": 7.63, "optB86b-vdW": 7.88}, "agreement": "r²SCAN, PBEsol, RPBE and optB86b-vdW put the migration barrier from 3.76 to 4.13 eV, a spread of 9% of r²SCAN's value."}, "rates": {"about": "Each is log₁₀ of a rate in s⁻¹, as ν exp(−E/kT) with that functional's energy. ν is 4.1 THz, the frequency in a sine-shaped well of the limiting hop's r²SCAN height, length and mass. That leaves out the entropy and the number of equivalent hops, which can add two or more decades, and an error of 0.1 eV is 0.75 decades at 400 °C.", "one pair's passages over the highest saddle": {"100 °C": {"r²SCAN": -43.2, "PBEsol": -40.9, "RPBE": -38.2, "optB86b-vdW": -39.6}, "400 °C": {"r²SCAN": -18.3, "PBEsol": -17.0, "RPBE": -15.6, "optB86b-vdW": -16.3}, "800 °C": {"r²SCAN": -6.8, "PBEsol": -6.0, "RPBE": -5.1, "optB86b-vdW": -5.5}}}, "the lowest form, in r²SCAN": {"form": "The guest lies off the sites, 1.51 Å from the nearest. Empty sites: Ru (1.5 Å from the guest), Ru (1.5 Å from the guest).", "guest's nearest atoms' distances, Å": {"Al": [2.72, 2.72, 2.72, 2.72, 3.38, 3.38, 3.38, 3.38, 3.38, 3.38, 3.38, 3.38], "Ru": [3.42, 3.42, 3.42, 3.42, 3.42, 3.42, 3.42, 3.42]}, "guest's moment, μB": 0.0, "relaxation volume, Å³": 18.3, "atoms around the guest (x y z from it, Å)": "Al -1.92 -1.92 0.00; Al 1.92 -1.92 0.00; Al -1.92 1.92 0.00; Al 1.92 1.92 0.00; Al -1.48 -1.47 2.66; Al 1.48 -1.47 2.66; Al -1.48 1.48 2.66; Al 1.48 1.48 2.66; Al 1.48 -1.47 -2.66; Al -1.48 -1.48 -2.66; Al 1.48 1.48 -2.66; Al -1.48 1.48 -2.66; Ru 0.00 -3.09 1.46; Ru -3.09 0.00 1.46; Ru 0.00 3.09 1.46; Ru 0.00 -3.09 -1.46; Ru -3.09 0.00 -1.46; Ru 3.09 0.00 1.46; Ru 0.00 3.09 -1.46; Ru 3.09 0.00 -1.46"}, "the highest saddle, in r²SCAN": {"on a hop in which": "an atom of Ru moves 3.09 Å and the guest moves 1.2 Å", "guest's nearest atoms' distances, Å": {"Ru": [2.55, 3.05, 3.22, 3.22, 3.24], "Al": [2.71, 2.71, 2.8, 2.8, 3.01, 3.01, 3.06, 3.06]}, "guest's Bader charge, e": 0.82, "guest's Bader volume, Å³": 19.1, "guest's moment, μB": 0.0, "relaxation volume, Å³": 25.7, "atoms around the guest (x y z from it, Å)": "Ru 0.00 -1.43 -2.11; Al 1.92 1.77 -0.71; Al -1.92 1.77 -0.71; Al 1.97 -1.89 -0.62; Al -1.97 -1.89 -0.62; Al -1.56 1.44 2.14; Al 1.56 1.44 2.14; Ru 0.00 2.94 0.81; Al -1.53 -1.61 2.10; Al 1.53 -1.61 2.10; Ru -3.10 -0.09 0.84; Ru 3.10 -0.09 0.84; Ru 0.00 -3.15 0.75"}, "path": {"about": "Energies here are r²SCAN's with the quicker settings, over form A, which is the lowest with the final ones. These hops can be repeated without end, and each round advances the guest by 2.18 Å along [1 -1 0] on average.", "forms": {"A": {"energy, eV": 0.0, "form": "The guest lies off the sites, 1.51 Å from the nearest. Empty sites: Ru (1.5 Å from the guest), Ru (1.5 Å from the guest)."}, "B": {"energy, eV": 1.9, "form": "The guest is on a site of Ru, 0.3 Å from its centre. Empty site: Ru (4.1 Å from the guest)."}, "C": {"energy, eV": 0.71, "form": "The guest is on a site of Al, 0.55 Å from its centre. Empty or shared site: Ru (2.1 Å from the guest). An atom of Al (3.0 Å from the guest) stands on a site of Ru."}}, "hops": [{"from": "A", "to": "B", "in which": "an atom of Ru moves 3.09 Å and the guest moves 1.2 Å", "top, eV": 4.07}, {"from": "B", "to": "C", "in which": "an atom of Al moves 2.64 Å and the guest moves 1.95 Å", "top, eV": 2.32}, {"from": "C", "to": "C", "in which": "an atom of Al moves 2.87 Å and an atom of Al moves 2.87 Å", "top, eV": 3.39}, {"from": "C", "to": "B", "in which": "an atom of Al moves 2.64 Å and the guest moves 1.95 Å", "top, eV": 2.32}, {"from": "B", "to": "A", "in which": "an atom of Ru moves 3.09 Å and the guest moves 1.2 Å", "top, eV": 4.07}]}, "run_times": ["r²SCAN relaxation of the perfect supercell, in our DFT code (125 atoms): 48 s on 16 vCPUs (AMD EPYC).", "r²SCAN single points at the full cutoff, on the fine mesh with a search for lower electronic states, and on the coarse mesh, in our DFT code, 7 runs (124 to 125 atoms): 29 to 44 s each on one H100.", "single points in PBEsol, RPBE, optB86b-vdW, in our DFT code, 4 runs (124 to 125 atoms): 10 to 24 s each on one H100.", "relaxations of a reference crystal or molecule in each functional, in our DFT code, 8 runs (1 to 5 atoms): 5 to 53 s each on 8 vCPUs (AMD EPYC).", "a search for forms and paths with the learned potential PET-MAD-S 1.6, which only proposes structures (124 atoms): 1,254 s on 8 vCPUs (Intel Xeon).", "a stretch of the search for the lowest path, which is many r²SCAN relaxations and elastic bands, in our DFT code (124 atoms): 305 s on one H100.", "a search for single sites' forms with the learned potential PET-MAD-S 1.6, which only proposes structures, 2 runs (124 to 125 atoms): 77 to 248 s each on 4 vCPUs (AMD EPYC, Intel Xeon).", "r²SCAN relaxations of one site, in our DFT code, 2 runs (124 to 125 atoms): 78 to 99 s each on 8 vCPUs (AMD EPYC, AMD EPYC 9755)."]}